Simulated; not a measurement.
{"material": "amorphous Lu₀.₉Ca₀.₁O₁.₄₅ on 4H-SiC", "family": "amorphous insulators on GaN and silicon carbide", "design": {"channel": "4H-SiC", "host": "Lu", "guest": "Ca", "share": 0.1, "nitrogen": 0}, "what": "one periodic stack of partly crystallised Lu₀.₉Ca₀.₁O₁.₄₅ and 4H-SiC(0001), with two interfaces", "formula": "Ca4Lu34C120H24O67Si120", "method": "Quenched from the melt with the learned potential PET-MAD, and partly relaxed in r²SCAN with the channel's inner planes held. The barriers use this stack's line-up, HSE06 edges for the channel, and dielectric-dependent PBE0 edges for the vibrating glass. The channel is two mirrored halves, whose backs are capped with hydrogen and face each other across a gap.", "check_against_measurements": {"summary": "Barriers for holes were compared with 18 photoemission values from three groups, mostly of simple oxides on GaN. A change of insulator within one group's values was 0.63 eV off, against 1.03 eV for predicting no change, but among the metal oxides alone it was hardly better than predicting no change. Barriers for electrons failed the same check (1.6 eV off, no better than no change), and oxynitrides, the interface's own dipole and the other properties are unchecked.", "properties": {"barrier for holes": {"bar": "missed, with an error in a change of 0.63 eV, where 0.5 was allowed and predicting no change gives 1.03", "least_change_taken_as_resolved": "0.65 eV"}}, "failed": {"barrier for electrons": "an error in a change of 1.63 eV, against a bar of 0.50 and 1.60 for predicting no change"}}, "known_limit": "Against 12 measured cases on GaN and SiC, ten of this method's conduction edges were within about 0.8 eV, as often high as low. MgO's was about 3 eV too low, and that of an oxide of Al and Ti 1.5 eV too high. So a change in the barrier for electrons between insulators was no better than predicting none.", "caveats": ["By our own rule, a cell is partly crystallised if its cations' strongest Bragg peak is over half a perfect crystal's. Glassy ones have 0.15 to 0.4 of it, and some lie between.", "The hybrid's gaps of these glasses can miss those of real films by about 2 eV either way. Silica's is 9.9 eV against a measured 8.9 (Afanas'ev and Stesmans, 2000), and MgO's barriers on GaN are 2.3 eV for holes and 0.1 for electrons, against a measured 1.2 and 2.8 (Supardan and colleagues, 2019)."], "quench_ps": 13.8, "partly_crystallised": true, "strongest_bragg_peak_of_the_cations": 0.609, "barriers_ev": {"electrons": -0.722, "holes": 3.121}, "r2scan_gap_at_one_k_point_ev": 1.569, "largest_force_left_ev_angstrom": 0.074, "structure_from_learned_potential": {"lattice_angstrom": [[9.228, 5.328, 0.0], [-9.228, 5.328, 0.0], [0.0, 0.0, 44.707]], "sites_fractional": [["Si", 0.0099, 0.5027, 0.6136], ["Si", 0.1633, 0.8387, 0.6153], ["Si", 0.0048, 0.0145, 0.6123], ["Si", 0.1797, 0.3411, 0.6132], ["Si", 0.3447, 0.6734, 0.615], ["Si", 0.3341, 0.1686, 0.6138], ["Si", 0.5078, 0.5081, 0.6126], ["Si", 0.6758, 0.8423, 0.6123], ["Si", 0.4999, 0.0032, 0.613], ["Si", 0.6692, 0.3372, 0.613], ["Si", 0.838, 0.6741, 0.6143], ["Si", 0.8333, 0.17, 0.6114], ["C", 0.1736, 0.6734, 0.601], ["C", 0.3323, 0.0012, 0.5995], ["C", 0.1733, 0.1735, 0.598], ["C", 0.3414, 0.5081, 0.5988], ["C", 0.5056, 0.8392, 0.5991], ["C", 0.5034, 0.3375, 0.5994], ["C", 0.6731, 0.6725, 0.5987], ["C", 0.8371, 0.0074, 0.5975], ["C", 0.6667, 0.1709, 0.5986], ["C", 0.8394, 0.5048, 0.6005], ["C", 0.0009, 0.8407, 0.5996], ["C", 0.0061, 0.3358, 0.5992], ["Si", 0.1683, 0.6682, 0.5577], ["Si", 0.3324, 0.9997, 0.5572], ["Si", 0.1679, 0.1678, 0.5565], ["Si", 0.3346, 0.5016, 0.5568], ["Si", 0.5005, 0.8339, 0.557], ["Si", 0.5003, 0.3338, 0.557], ["Si", 0.6679, 0.6676, 0.5567], ["Si", 0.8338, 0.0011, 0.5561], ["Si", 0.6662, 0.1673, 0.5565], ["Si", 0.8343, 0.5009, 0.5573], ["Si", 0.0001, 0.8345, 0.5572], ["Si", 0.0013, 0.3337, 0.5569], ["C", 0.1667, 0.5, 0.5427], ["C", 0.3333, 0.8333, 0.5427], ["C", 0.1667, 1.0, 0.5427], ["C", 0.3333, 0.3333, 0.5427], ["C", 0.5, 0.6667, 0.5427], ["C", 0.5, 0.1667, 0.5427], ["C", 0.6667, 0.5, 0.5427], ["C", 0.8333, 0.8333, 0.5427], ["C", 0.6667, 1.0, 0.5427], ["C", 0.8333, 0.3333, 0.5427], ["C", 0.0, 0.6667, 0.5427], ["C", 0.0, 0.1667, 0.5427], ["Si", 0.1667, 0.5, 0.5003], ["Si", 0.3333, 0.8333, 0.5003], ["Si", 0.1667, 1.0, 0.5003], ["Si", 0.3333, 0.3333, 0.5003], ["Si", 0.5, 0.6667, 0.5003], ["Si", 0.5, 0.1667, 0.5003], ["Si", 0.6667, 0.5, 0.5003], ["Si", 0.8333, 0.8333, 0.5003], ["Si", 0.6667, 1.0, 0.5003], ["Si", 0.8333, 0.3333, 0.5003], ["Si", 0.0, 0.6667, 0.5003], ["Si", 0.0, 0.1667, 0.5003], ["C", 0.1667, 0.6667, 0.4862], ["C", 0.3333, 0.0, 0.4862], ["C", 0.1667, 0.1667, 0.4862], ["C", 0.3333, 0.5, 0.4862], ["C", 0.5, 0.8333, 0.4862], ["C", 0.5, 0.3333, 0.4862], ["C", 0.6667, 0.6667, 0.4862], ["C", 0.8333, 0.0, 0.4862], ["C", 0.6667, 0.1667, 0.4862], ["C", 0.8333, 0.5, 0.4862], ["C", 0.0, 0.8333, 0.4862], ["C", 0.0, 0.3333, 0.4862], ["Si", 0.1667, 0.6667, 0.444], ["Si", 0.3333, 0.0, 0.444], ["Si", 0.1667, 0.1667, 0.444], ["Si", 0.3333, 0.5, 0.444], ["Si", 0.5, 0.8333, 0.444], ["Si", 0.5, 0.3333, 0.444], ["Si", 0.6667, 0.6667, 0.444], ["Si", 0.8333, 0.0, 0.444], ["Si", 0.6667, 0.1667, 0.444], ["Si", 0.8333, 0.5, 0.444], ["Si", 0.0, 0.8333, 0.444], ["Si", 0.0, 0.3333, 0.444], ["C", 1.0, 0.5, 0.4301], ["C", 0.1667, 0.8333, 0.4301], ["C", 0.0, 0.0, 0.4301], ["C", 0.1667, 0.3333, 0.4301], ["C", 0.3333, 0.6667, 0.4301], ["C", 0.3333, 0.1667, 0.4301], ["C", 0.5, 0.5, 0.4301], ["C", 0.6667, 0.8333, 0.4301], ["C", 0.5, 1.0, 0.4301], ["C", 0.6667, 0.3333, 0.4301], ["C", 0.8333, 0.6667, 0.4301], ["C", 0.8333, 0.1667, 0.4301], ["Si", 1.0, 0.5, 0.3877], ["Si", 0.1667, 0.8333, 0.3877], ["Si", 0.0, 0.0, 0.3877], ["Si", 0.1667, 0.3333, 0.3877], ["Si", 0.3333, 0.6667, 0.3877], ["Si", 0.3333, 0.1667, 0.3877], ["Si", 0.5, 0.5, 0.3877], ["Si", 0.6667, 0.8333, 0.3877], ["Si", 0.5, 1.0, 0.3877], ["Si", 0.6667, 0.3333, 0.3877], ["Si", 0.8333, 0.6667, 0.3877], ["Si", 0.8333, 0.1667, 0.3877], ["C", 0.1667, 0.6667, 0.3736], ["C", 0.3333, 0.0, 0.3736], ["C", 0.1667, 0.1667, 0.3736], ["C", 0.3333, 0.5, 0.3736], ["C", 0.5, 0.8333, 0.3736], ["C", 0.5, 0.3333, 0.3736], ["C", 0.6667, 0.6667, 0.3736], ["C", 0.8333, 0.0, 0.3736], ["C", 0.6667, 0.1667, 0.3736], ["C", 0.8333, 0.5, 0.3736], ["C", 0.0, 0.8333, 0.3736], ["C", 0.0, 0.3333, 0.3736], ["H", 0.1667, 0.6667, 0.3497], ["H", 0.3333, 0.0, 0.3497], ["H", 0.1667, 0.1667, 0.3497], ["H", 0.3333, 0.5, 0.3497], ["H", 0.5, 0.8333, 0.3497], ["H", 0.5, 0.3333, 0.3497], ["H", 0.6667, 0.6667, 0.3497], ["H", 0.8333, 0.0, 0.3497], ["H", 0.6667, 0.1667, 0.3497], ["H", 0.8333, 0.5, 0.3497], ["H", 0.0, 0.8333, 0.3497], ["H", 0.0, 0.3333, 0.3497], ["Si", 0.0045, 0.5072, 0.9999], ["Si", 0.1603, 0.8333, 0.0001], ["Si", 0.9997, 0.0049, 0.9994], ["Si", 0.1709, 0.3427, 0.999], ["Si", 0.3367, 0.6743, 0.0019], ["Si", 0.3305, 0.1643, 0.999], ["Si", 0.4953, 0.499, 0.0012], ["Si", 0.6647, 0.8379, 0.003], ["Si", 0.4999, 0.0013, 0.9992], ["Si", 0.6653, 0.3358, 0.9977], ["Si", 0.8255, 0.6676, 0.0001], ["Si", 0.8361, 0.173, 0.9986], ["C", 0.1669, 0.6714, 0.0148], ["C", 0.3316, 0.9993, 0.0133], ["C", 0.1676, 0.1712, 0.013], ["C", 0.3336, 0.5044, 0.0151], ["C", 0.5009, 0.8401, 0.0159], ["C", 0.4984, 0.332, 0.0134], ["C", 0.6619, 0.6674, 0.015], ["C", 0.8346, 0.0061, 0.014], ["C", 0.6671, 0.1702, 0.0124], ["C", 0.8319, 0.502, 0.0127], ["C", 0.995, 0.8348, 0.0139], ["C", 0.001, 0.3375, 0.0133], ["Si", 0.1665, 0.6675, 0.0566], ["Si", 0.3332, 0.9997, 0.0559], ["Si", 0.167, 0.1676, 0.0557], ["Si", 0.3332, 0.5003, 0.0567], ["Si", 0.5, 0.8349, 0.0572], ["Si", 0.4998, 0.3326, 0.0559], ["Si", 0.6658, 0.6665, 0.0568], ["Si", 0.8341, 0.0018, 0.0563], ["Si", 0.6669, 0.1674, 0.0556], ["Si", 0.8329, 0.5, 0.0557], ["Si", 0.999, 0.8335, 0.0561], ["Si", 0.0001, 0.3338, 0.0559], ["C", 0.1667, 0.5, 0.0703], ["C", 0.3333, 0.8333, 0.0703], ["C", 0.1667, 1.0, 0.0703], ["C", 0.3333, 0.3333, 0.0703], ["C", 0.5, 0.6667, 0.0703], ["C", 0.5, 0.1667, 0.0703], ["C", 0.6667, 0.5, 0.0703], ["C", 0.8333, 0.8333, 0.0703], ["C", 0.6667, 1.0, 0.0703], ["C", 0.8333, 0.3333, 0.0703], ["C", 0.0, 0.6667, 0.0703], ["C", 0.0, 0.1667, 0.0703], ["Si", 0.1667, 0.5, 0.1126], ["Si", 0.3333, 0.8333, 0.1126], ["Si", 0.1667, 1.0, 0.1126], ["Si", 0.3333, 0.3333, 0.1126], ["Si", 0.5, 0.6667, 0.1126], ["Si", 0.5, 0.1667, 0.1126], ["Si", 0.6667, 0.5, 0.1126], ["Si", 0.8333, 0.8333, 0.1126], ["Si", 0.6667, 1.0, 0.1126], ["Si", 0.8333, 0.3333, 0.1126], ["Si", 0.0, 0.6667, 0.1126], ["Si", 0.0, 0.1667, 0.1126], ["C", 0.1667, 0.6667, 0.1267], ["C", 0.3333, 0.0, 0.1267], ["C", 0.1667, 0.1667, 0.1267], ["C", 0.3333, 0.5, 0.1267], ["C", 0.5, 0.8333, 0.1267], ["C", 0.5, 0.3333, 0.1267], ["C", 0.6667, 0.6667, 0.1267], ["C", 0.8333, 0.0, 0.1267], ["C", 0.6667, 0.1667, 0.1267], ["C", 0.8333, 0.5, 0.1267], ["C", 0.0, 0.8333, 0.1267], ["C", 0.0, 0.3333, 0.1267], ["Si", 0.1667, 0.6667, 0.169], ["Si", 0.3333, 0.0, 0.169], ["Si", 0.1667, 0.1667, 0.169], ["Si", 0.3333, 0.5, 0.169], ["Si", 0.5, 0.8333, 0.169], ["Si", 0.5, 0.3333, 0.169], ["Si", 0.6667, 0.6667, 0.169], ["Si", 0.8333, 0.0, 0.169], ["Si", 0.6667, 0.1667, 0.169], ["Si", 0.8333, 0.5, 0.169], ["Si", 0.0, 0.8333, 0.169], ["Si", 0.0, 0.3333, 0.169], ["C", 1.0, 0.5, 0.1829], ["C", 0.1667, 0.8333, 0.1829], ["C", 0.0, 0.0, 0.1829], ["C", 0.1667, 0.3333, 0.1829], ["C", 0.3333, 0.6667, 0.1829], ["C", 0.3333, 0.1667, 0.1829], ["C", 0.5, 0.5, 0.1829], ["C", 0.6667, 0.8333, 0.1829], ["C", 0.5, 1.0, 0.1829], ["C", 0.6667, 0.3333, 0.1829], ["C", 0.8333, 0.6667, 0.1829], ["C", 0.8333, 0.1667, 0.1829], ["Si", 1.0, 0.5, 0.2253], ["Si", 0.1667, 0.8333, 0.2253], ["Si", 0.0, 0.0, 0.2253], ["Si", 0.1667, 0.3333, 0.2253], ["Si", 0.3333, 0.6667, 0.2253], ["Si", 0.3333, 0.1667, 0.2253], ["Si", 0.5, 0.5, 0.2253], ["Si", 0.6667, 0.8333, 0.2253], ["Si", 0.5, 1.0, 0.2253], ["Si", 0.6667, 0.3333, 0.2253], ["Si", 0.8333, 0.6667, 0.2253], ["Si", 0.8333, 0.1667, 0.2253], ["C", 0.1667, 0.6667, 0.2394], ["C", 0.3333, 0.0, 0.2394], ["C", 0.1667, 0.1667, 0.2394], ["C", 0.3333, 0.5, 0.2394], ["C", 0.5, 0.8333, 0.2394], ["C", 0.5, 0.3333, 0.2394], ["C", 0.6667, 0.6667, 0.2394], ["C", 0.8333, 0.0, 0.2394], ["C", 0.6667, 0.1667, 0.2394], ["C", 0.8333, 0.5, 0.2394], ["C", 0.0, 0.8333, 0.2394], ["C", 0.0, 0.3333, 0.2394], ["H", 0.1667, 0.6667, 0.2633], ["H", 0.3333, 0.0, 0.2633], ["H", 0.1667, 0.1667, 0.2633], ["H", 0.3333, 0.5, 0.2633], ["H", 0.5, 0.8333, 0.2633], ["H", 0.5, 0.3333, 0.2633], ["H", 0.6667, 0.6667, 0.2633], ["H", 0.8333, 0.0, 0.2633], ["H", 0.6667, 0.1667, 0.2633], ["H", 0.8333, 0.5, 0.2633], ["H", 0.0, 0.8333, 0.2633], ["H", 0.0, 0.3333, 0.2633], ["O", 0.1128, 0.9649, 0.719], ["O", 0.5917, 0.1518, 0.8196], ["Lu", 0.7948, 0.1677, 0.7942], ["Lu", 0.5605, 0.701, 0.6784], ["O", 0.4323, 0.6463, 0.9091], ["Lu", 0.0862, 0.7557, 0.8739], ["O", 0.4901, 0.4889, 0.9645], ["O", 0.5752, 0.7304, 0.8535], ["O", 0.524, 0.5111, 0.7113], ["O", 0.3925, 0.5235, 0.7981], ["O", 0.0936, 0.6146, 0.7793], ["Lu", 0.0094, 0.2638, 0.6741], ["O", 0.9097, 0.7395, 0.7727], ["O", 0.668, 0.3378, 0.6511], ["Lu", 0.7394, 0.633, 0.7397], ["O", 0.8373, 0.1761, 0.9609], ["O", 0.8207, 0.1692, 0.6481], ["O", 0.5219, 0.5186, 0.6494], ["O", 0.9472, 0.0895, 0.7696], ["O", 0.3081, 0.9131, 0.8548], ["Lu", 0.3852, 0.4907, 0.7468], ["Lu", 0.3159, 0.9568, 0.9329], ["O", 0.604, 0.9896, 0.8899], ["Lu", 0.0187, 0.4713, 0.737], ["Lu", 0.2159, 0.5594, 0.9333], ["O", 0.2941, 0.3093, 0.9], ["O", 0.4104, 0.7993, 0.8028], ["O", 0.7903, 0.8791, 0.9151], ["Lu", 0.0388, 0.118, 0.816], ["O", 0.9502, 0.0953, 0.7059], ["Lu", 0.9618, 0.8265, 0.9354], ["O", 0.3306, 0.151, 0.9621], ["O", 0.3702, 0.6827, 0.6516], ["O", 0.5037, 0.9987, 0.9616], ["O", 0.8445, 0.6753, 0.6516], ["Lu", 0.1192, 0.1556, 0.7387], ["Lu", 0.7667, 0.962, 0.733], ["O", 0.017, 0.493, 0.6503], ["O", 0.2632, 0.1449, 0.8235], ["O", 0.3493, 0.6898, 0.9665], ["Lu", 0.441, 0.8534, 0.7488], ["O", 0.024, 0.1018, 0.8642], ["Lu", 0.6101, 0.6699, 0.9364], ["Ca", 0.0639, 0.2, 0.9292], ["O", 0.1442, 0.8396, 0.6519], ["O", 0.9194, 0.6109, 0.719], ["Lu", 0.9734, 0.8884, 0.6796], ["Lu", 0.8603, 0.42, 0.9305], ["Lu", 0.6805, 0.9989, 0.936], ["Lu", 0.4111, 0.7834, 0.8746], ["Lu", 0.5817, 0.1551, 0.8692], ["O", 0.9248, 0.6238, 0.9078], ["Lu", 0.4815, 0.3339, 0.6766], ["Lu", 0.4708, 0.3222, 0.9326], ["Lu", 0.112, 0.8058, 0.747], ["O", 0.5838, 0.7407, 0.7567], ["Lu", 0.879, 0.5518, 0.7962], ["O", 0.7717, 0.7929, 0.7071], ["Lu", 0.655, 0.1309, 0.6811], ["O", 0.3298, 0.9646, 0.7646], ["O", 0.5671, 0.9132, 0.7057], ["O", 0.549, 0.4217, 0.8468], ["O", 0.2489, 0.7566, 0.9072], ["O", 0.2539, 0.5646, 0.8564], ["O", 0.3348, 0.1715, 0.6499], ["O", 0.1961, 0.3506, 0.6492], ["O", 0.4964, 0.0057, 0.6496], ["O", 0.6564, 0.8422, 0.9667], ["O", 0.8029, 0.667, 0.9637], ["Ca", 0.9969, 0.3804, 0.8638], ["O", 0.5613, 0.2326, 0.706], ["O", 0.6639, 0.3385, 0.9602], ["O", 0.6424, 0.465, 0.7771], ["O", 0.6945, 0.8492, 0.6482], ["O", 0.9997, 0.0089, 0.9628], ["O", 0.6486, 0.048, 0.7604], ["O", 0.0063, 0.0421, 0.6481], ["O", 0.7879, 0.9793, 0.8207], ["O", 0.8803, 0.3344, 0.701], ["Lu", 0.2118, 0.5532, 0.8099], ["O", 0.0348, 0.3151, 0.8158], ["Lu", 0.804, 0.9027, 0.8669], ["Lu", 0.375, 0.986, 0.8106], ["O", 0.0213, 0.521, 0.9636], ["O", 0.1668, 0.3865, 0.732], ["O", 0.6041, 0.5162, 0.9044], ["O", 0.2393, 0.7158, 0.7253], ["Lu", 0.59, 0.7679, 0.8059], ["Ca", 0.3124, 0.824, 0.6776], ["Ca", 0.5865, 0.2399, 0.7532], ["O", 0.8401, 0.3604, 0.7703], ["O", 0.134, 0.9441, 0.9035], ["O", 0.0243, 0.3794, 0.9118], ["O", 0.4317, 0.1465, 0.901], ["Lu", 0.8617, 0.5039, 0.6754], ["O", 0.1441, 0.8348, 0.9634], ["Lu", 0.4471, 0.356, 0.8043], ["O", 0.1828, 0.3637, 0.9629], ["Lu", 0.7603, 0.5373, 0.8704], ["Lu", 0.4311, 0.5049, 0.8738], ["Lu", 0.2376, 0.1223, 0.8736], ["O", 0.7613, 0.337, 0.8847], ["O", 0.3357, 0.2819, 0.7603], ["O", 0.9569, 0.5601, 0.8419], ["O", 0.8903, 0.7684, 0.8596]]}, "structure_after_r2scan": {"lattice_angstrom": [[9.228, 5.328, 0.0], [-9.228, 5.328, 0.0], [0.0, 0.0, 44.707]], "sites_fractional": [["Si", 0.0091, 0.5001, 0.6133], ["Si", 0.1619, 0.8352, 0.615], ["Si", 0.0028, 0.0098, 0.6121], ["Si", 0.1764, 0.3373, 0.6129], ["Si", 0.3428, 0.6689, 0.6146], ["Si", 0.3311, 0.1644, 0.6134], ["Si", 0.5046, 0.5025, 0.6124], ["Si", 0.6739, 0.8373, 0.6124], ["Si", 0.4971, 0.998, 0.6128], ["Si", 0.6671, 0.3323, 0.6125], ["Si", 0.8356, 0.6678, 0.6142], ["Si", 0.8313, 0.1657, 0.6109], ["C", 0.1727, 0.6707, 0.6009], ["C", 0.3308, 0.9981, 0.5994], ["C", 0.1707, 0.1698, 0.598], ["C", 0.3391, 0.5038, 0.5988], ["C", 0.5045, 0.8354, 0.5991], ["C", 0.5012, 0.3332, 0.5994], ["C", 0.6708, 0.6679, 0.5989], ["C", 0.8352, 0.0029, 0.5976], ["C", 0.6644, 0.1663, 0.5986], ["C", 0.8376, 0.5005, 0.6004], ["C", 0.9986, 0.8365, 0.5998], ["C", 0.0036, 0.3327, 0.599], ["Si", 0.1683, 0.6678, 0.5576], ["Si", 0.3322, 0.9991, 0.5571], ["Si", 0.1674, 0.1671, 0.5565], ["Si", 0.3343, 0.5009, 0.5568], ["Si", 0.5005, 0.8333, 0.5569], ["Si", 0.4999, 0.333, 0.5569], ["Si", 0.6676, 0.6669, 0.5568], ["Si", 0.8335, 0.0002, 0.5561], ["Si", 0.6657, 0.1663, 0.5564], ["Si", 0.834, 0.5001, 0.5572], ["Si", 0.9996, 0.8339, 0.5572], ["Si", 0.0009, 0.3331, 0.5568], ["C", 0.1667, 0.5, 0.5427], ["C", 0.3333, 0.8333, 0.5427], ["C", 0.1667, 1.0, 0.5427], ["C", 0.3333, 0.3333, 0.5427], ["C", 0.5, 0.6667, 0.5427], ["C", 0.5, 0.1667, 0.5427], ["C", 0.6667, 0.5, 0.5427], ["C", 0.8333, 0.8333, 0.5427], ["C", 0.6667, 1.0, 0.5427], ["C", 0.8333, 0.3333, 0.5427], ["C", 0.0, 0.6667, 0.5427], ["C", 0.0, 0.1667, 0.5427], ["Si", 0.1667, 0.5, 0.5003], ["Si", 0.3333, 0.8333, 0.5003], ["Si", 0.1667, 1.0, 0.5003], ["Si", 0.3333, 0.3333, 0.5003], ["Si", 0.5, 0.6667, 0.5003], ["Si", 0.5, 0.1667, 0.5003], ["Si", 0.6667, 0.5, 0.5003], ["Si", 0.8333, 0.8333, 0.5003], ["Si", 0.6667, 1.0, 0.5003], ["Si", 0.8333, 0.3333, 0.5003], ["Si", 0.0, 0.6667, 0.5003], ["Si", 0.0, 0.1667, 0.5003], ["C", 0.1667, 0.6667, 0.4862], ["C", 0.3333, 0.0, 0.4862], ["C", 0.1667, 0.1667, 0.4862], ["C", 0.3333, 0.5, 0.4862], ["C", 0.5, 0.8333, 0.4862], ["C", 0.5, 0.3333, 0.4862], ["C", 0.6667, 0.6667, 0.4862], ["C", 0.8333, 0.0, 0.4862], ["C", 0.6667, 0.1667, 0.4862], ["C", 0.8333, 0.5, 0.4862], ["C", 0.0, 0.8333, 0.4862], ["C", 0.0, 0.3333, 0.4862], ["Si", 0.1667, 0.6667, 0.444], ["Si", 0.3333, 0.0, 0.444], ["Si", 0.1667, 0.1667, 0.444], ["Si", 0.3333, 0.5, 0.444], ["Si", 0.5, 0.8333, 0.444], ["Si", 0.5, 0.3333, 0.444], ["Si", 0.6667, 0.6667, 0.444], ["Si", 0.8333, 0.0, 0.444], ["Si", 0.6667, 0.1667, 0.444], ["Si", 0.8333, 0.5, 0.444], ["Si", 0.0, 0.8333, 0.444], ["Si", 0.0, 0.3333, 0.444], ["C", 1.0, 0.5, 0.4301], ["C", 0.1667, 0.8333, 0.4301], ["C", 0.0, 0.0, 0.4301], ["C", 0.1667, 0.3333, 0.4301], ["C", 0.3333, 0.6667, 0.4301], ["C", 0.3333, 0.1667, 0.4301], ["C", 0.5, 0.5, 0.4301], ["C", 0.6667, 0.8333, 0.4301], ["C", 0.5, 1.0, 0.4301], ["C", 0.6667, 0.3333, 0.4301], ["C", 0.8333, 0.6667, 0.4301], ["C", 0.8333, 0.1667, 0.4301], ["Si", 1.0, 0.5, 0.3877], ["Si", 0.1667, 0.8333, 0.3877], ["Si", 0.0, 0.0, 0.3877], ["Si", 0.1667, 0.3333, 0.3877], ["Si", 0.3333, 0.6667, 0.3877], ["Si", 0.3333, 0.1667, 0.3877], ["Si", 0.5, 0.5, 0.3877], ["Si", 0.6667, 0.8333, 0.3877], ["Si", 0.5, 1.0, 0.3877], ["Si", 0.6667, 0.3333, 0.3877], ["Si", 0.8333, 0.6667, 0.3877], ["Si", 0.8333, 0.1667, 0.3877], ["C", 0.1667, 0.6667, 0.3736], ["C", 0.3333, 0.0, 0.3736], ["C", 0.1667, 0.1667, 0.3736], ["C", 0.3333, 0.5, 0.3736], ["C", 0.5, 0.8333, 0.3736], ["C", 0.5, 0.3333, 0.3736], ["C", 0.6667, 0.6667, 0.3736], ["C", 0.8333, 0.0, 0.3736], ["C", 0.6667, 0.1667, 0.3736], ["C", 0.8333, 0.5, 0.3736], ["C", 0.0, 0.8333, 0.3736], ["C", 0.0, 0.3333, 0.3736], ["H", 0.1667, 0.6667, 0.3497], ["H", 0.3333, 0.0, 0.3497], ["H", 0.1667, 0.1667, 0.3497], ["H", 0.3333, 0.5, 0.3497], ["H", 0.5, 0.8333, 0.3497], ["H", 0.5, 0.3333, 0.3497], ["H", 0.6667, 0.6667, 0.3497], ["H", 0.8333, 0.0, 0.3497], ["H", 0.6667, 0.1667, 0.3497], ["H", 0.8333, 0.5, 0.3497], ["H", 0.0, 0.8333, 0.3497], ["H", 0.0, 0.3333, 0.3497], ["Si", 0.0028, 0.5023, 0.0001], ["Si", 0.1584, 0.8284, 0.0005], ["Si", 0.9969, 0.9991, 0.9993], ["Si", 0.1684, 0.3368, 0.9995], ["Si", 0.334, 0.6709, 0.0016], ["Si", 0.3277, 0.1585, 0.999], ["Si", 0.4927, 0.4933, 0.0009], ["Si", 0.6617, 0.8314, 0.0027], ["Si", 0.4994, 0.9974, 0.9994], ["Si", 0.6634, 0.3311, 0.998], ["Si", 0.8234, 0.6622, 0.0002], ["Si", 0.8336, 0.1684, 0.9987], ["C", 0.1647, 0.667, 0.0149], ["C", 0.3304, 0.995, 0.0132], ["C", 0.1651, 0.1661, 0.013], ["C", 0.3319, 0.501, 0.0147], ["C", 0.4992, 0.8357, 0.0157], ["C", 0.4962, 0.3275, 0.0132], ["C", 0.6598, 0.6624, 0.0148], ["C", 0.8318, 0.0009, 0.0136], ["C", 0.6656, 0.1664, 0.0126], ["C", 0.8308, 0.4978, 0.0127], ["C", 0.9932, 0.8306, 0.0139], ["C", 0.9991, 0.3329, 0.0134], ["Si", 0.1661, 0.6667, 0.0566], ["Si", 0.333, 0.9989, 0.056], ["Si", 0.1665, 0.1667, 0.0557], ["Si", 0.333, 0.5, 0.0565], ["Si", 0.4997, 0.8341, 0.057], ["Si", 0.4993, 0.3318, 0.0559], ["Si", 0.6652, 0.6656, 0.0567], ["Si", 0.8335, 0.0008, 0.0561], ["Si", 0.6665, 0.1667, 0.0557], ["Si", 0.8327, 0.4992, 0.0557], ["Si", 0.9985, 0.8327, 0.0562], ["Si", 0.9997, 0.3329, 0.0559], ["C", 0.1667, 0.5, 0.0703], ["C", 0.3333, 0.8333, 0.0703], ["C", 0.1667, 1.0, 0.0703], ["C", 0.3333, 0.3333, 0.0703], ["C", 0.5, 0.6667, 0.0703], ["C", 0.5, 0.1667, 0.0703], ["C", 0.6667, 0.5, 0.0703], ["C", 0.8333, 0.8333, 0.0703], ["C", 0.6667, 1.0, 0.0703], ["C", 0.8333, 0.3333, 0.0703], ["C", 0.0, 0.6667, 0.0703], ["C", 0.0, 0.1667, 0.0703], ["Si", 0.1667, 0.5, 0.1126], ["Si", 0.3333, 0.8333, 0.1126], ["Si", 0.1667, 1.0, 0.1126], ["Si", 0.3333, 0.3333, 0.1126], ["Si", 0.5, 0.6667, 0.1126], ["Si", 0.5, 0.1667, 0.1126], ["Si", 0.6667, 0.5, 0.1126], ["Si", 0.8333, 0.8333, 0.1126], ["Si", 0.6667, 1.0, 0.1126], ["Si", 0.8333, 0.3333, 0.1126], ["Si", 0.0, 0.6667, 0.1126], ["Si", 0.0, 0.1667, 0.1126], ["C", 0.1667, 0.6667, 0.1267], ["C", 0.3333, 0.0, 0.1267], ["C", 0.1667, 0.1667, 0.1267], ["C", 0.3333, 0.5, 0.1267], ["C", 0.5, 0.8333, 0.1267], ["C", 0.5, 0.3333, 0.1267], ["C", 0.6667, 0.6667, 0.1267], ["C", 0.8333, 0.0, 0.1267], ["C", 0.6667, 0.1667, 0.1267], ["C", 0.8333, 0.5, 0.1267], ["C", 0.0, 0.8333, 0.1267], ["C", 0.0, 0.3333, 0.1267], ["Si", 0.1667, 0.6667, 0.169], ["Si", 0.3333, 0.0, 0.169], ["Si", 0.1667, 0.1667, 0.169], ["Si", 0.3333, 0.5, 0.169], ["Si", 0.5, 0.8333, 0.169], ["Si", 0.5, 0.3333, 0.169], ["Si", 0.6667, 0.6667, 0.169], ["Si", 0.8333, 0.0, 0.169], ["Si", 0.6667, 0.1667, 0.169], ["Si", 0.8333, 0.5, 0.169], ["Si", 0.0, 0.8333, 0.169], ["Si", 0.0, 0.3333, 0.169], ["C", 1.0, 0.5, 0.1829], ["C", 0.1667, 0.8333, 0.1829], ["C", 0.0, 0.0, 0.1829], ["C", 0.1667, 0.3333, 0.1829], ["C", 0.3333, 0.6667, 0.1829], ["C", 0.3333, 0.1667, 0.1829], ["C", 0.5, 0.5, 0.1829], ["C", 0.6667, 0.8333, 0.1829], ["C", 0.5, 1.0, 0.1829], ["C", 0.6667, 0.3333, 0.1829], ["C", 0.8333, 0.6667, 0.1829], ["C", 0.8333, 0.1667, 0.1829], ["Si", 1.0, 0.5, 0.2253], ["Si", 0.1667, 0.8333, 0.2253], ["Si", 0.0, 0.0, 0.2253], ["Si", 0.1667, 0.3333, 0.2253], ["Si", 0.3333, 0.6667, 0.2253], ["Si", 0.3333, 0.1667, 0.2253], ["Si", 0.5, 0.5, 0.2253], ["Si", 0.6667, 0.8333, 0.2253], ["Si", 0.5, 1.0, 0.2253], ["Si", 0.6667, 0.3333, 0.2253], ["Si", 0.8333, 0.6667, 0.2253], ["Si", 0.8333, 0.1667, 0.2253], ["C", 0.1667, 0.6667, 0.2394], ["C", 0.3333, 0.0, 0.2394], ["C", 0.1667, 0.1667, 0.2394], ["C", 0.3333, 0.5, 0.2394], ["C", 0.5, 0.8333, 0.2394], ["C", 0.5, 0.3333, 0.2394], ["C", 0.6667, 0.6667, 0.2394], ["C", 0.8333, 0.0, 0.2394], ["C", 0.6667, 0.1667, 0.2394], ["C", 0.8333, 0.5, 0.2394], ["C", 0.0, 0.8333, 0.2394], ["C", 0.0, 0.3333, 0.2394], ["H", 0.1667, 0.6667, 0.2633], ["H", 0.3333, 0.0, 0.2633], ["H", 0.1667, 0.1667, 0.2633], ["H", 0.3333, 0.5, 0.2633], ["H", 0.5, 0.8333, 0.2633], ["H", 0.5, 0.3333, 0.2633], ["H", 0.6667, 0.6667, 0.2633], ["H", 0.8333, 0.0, 0.2633], ["H", 0.6667, 0.1667, 0.2633], ["H", 0.8333, 0.5, 0.2633], ["H", 0.0, 0.8333, 0.2633], ["H", 0.0, 0.3333, 0.2633], ["O", 0.1055, 0.9354, 0.7184], ["O", 0.584, 0.124, 0.8198], ["Lu", 0.783, 0.1396, 0.7949], ["Lu", 0.553, 0.6865, 0.6776], ["O", 0.4253, 0.6218, 0.9093], ["Lu", 0.078, 0.7287, 0.8743], ["O", 0.4859, 0.478, 0.9641], ["O", 0.5677, 0.7038, 0.8536], ["O", 0.5184, 0.4871, 0.7119], ["O", 0.3847, 0.4945, 0.7984], ["O", 0.0854, 0.5845, 0.779], ["Lu", 0.0058, 0.2364, 0.6736], ["O", 0.9035, 0.7125, 0.7731], ["O", 0.6649, 0.3284, 0.6507], ["Lu", 0.7323, 0.6065, 0.7395], ["O", 0.8335, 0.1715, 0.9607], ["O", 0.8188, 0.1615, 0.6477], ["O", 0.517, 0.5072, 0.6494], ["O", 0.9411, 0.0587, 0.7694], ["O", 0.2993, 0.8848, 0.8545], ["Lu", 0.3768, 0.461, 0.7468], ["Lu", 0.3145, 0.9339, 0.9336], ["O", 0.5944, 0.9648, 0.8904], ["Lu", 0.0102, 0.4413, 0.7364], ["Lu", 0.2125, 0.5411, 0.9343], ["O", 0.2879, 0.2847, 0.8998], ["O", 0.4005, 0.7713, 0.8028], ["O", 0.7894, 0.8626, 0.9147], ["Lu", 0.0314, 0.0892, 0.8154], ["O", 0.9428, 0.0674, 0.7061], ["Lu", 0.9607, 0.8124, 0.936], ["O", 0.3246, 0.1395, 0.9621], ["O", 0.3687, 0.6759, 0.6513], ["O", 0.5062, 0.9942, 0.9616], ["O", 0.8413, 0.6629, 0.6517], ["Lu", 0.1132, 0.1256, 0.7382], ["Lu", 0.7598, 0.9357, 0.7332], ["O", 0.018, 0.4926, 0.6499], ["O", 0.2578, 0.1142, 0.8231], ["O", 0.3413, 0.6888, 0.9659], ["Lu", 0.4321, 0.8238, 0.7488], ["O", 0.0171, 0.0737, 0.8635], ["Lu", 0.6103, 0.6562, 0.936], ["Ca", 0.0693, 0.1856, 0.93], ["O", 0.1417, 0.8351, 0.6517], ["O", 0.9126, 0.5837, 0.7198], ["Lu", 0.9667, 0.8713, 0.6783], ["Lu", 0.8567, 0.3958, 0.9316], ["Lu", 0.6814, 0.9883, 0.9364], ["Lu", 0.4036, 0.7582, 0.8749], ["Lu", 0.5737, 0.1308, 0.8697], ["O", 0.9174, 0.6001, 0.9082], ["Lu", 0.4805, 0.3198, 0.6758], ["Lu", 0.4689, 0.305, 0.9332], ["Lu", 0.1023, 0.7754, 0.7465], ["O", 0.5727, 0.7111, 0.757], ["Lu", 0.8731, 0.5231, 0.796], ["O", 0.7646, 0.7679, 0.7075], ["Lu", 0.6509, 0.111, 0.6806], ["O", 0.3213, 0.9363, 0.7643], ["O", 0.5606, 0.8926, 0.7061], ["O", 0.5383, 0.3885, 0.8478], ["O", 0.2415, 0.7337, 0.9071], ["O", 0.2479, 0.5367, 0.8564], ["O", 0.3282, 0.1634, 0.6497], ["O", 0.1901, 0.3446, 0.649], ["O", 0.4899, 0.9947, 0.6495], ["O", 0.6507, 0.8285, 0.9662], ["O", 0.7992, 0.6573, 0.9637], ["Ca", 0.9918, 0.3519, 0.8643], ["O", 0.5566, 0.2129, 0.7052], ["O", 0.6611, 0.3299, 0.9604], ["O", 0.6354, 0.4365, 0.7775], ["O", 0.6908, 0.8397, 0.6487], ["O", 0.9947, 0.9967, 0.9626], ["O", 0.6397, 0.0192, 0.7611], ["O", 0.0029, 0.0342, 0.6484], ["O", 0.7791, 0.9535, 0.8208], ["O", 0.8753, 0.3112, 0.7001], ["Lu", 0.2035, 0.5239, 0.8103], ["O", 0.0285, 0.2864, 0.8158], ["Lu", 0.7982, 0.8747, 0.8667], ["Lu", 0.3666, 0.9596, 0.8105], ["O", 0.0189, 0.5111, 0.9635], ["O", 0.1601, 0.3572, 0.731], ["O", 0.6003, 0.4974, 0.9045], ["O", 0.2313, 0.6879, 0.725], ["Lu", 0.5803, 0.7418, 0.806], ["Ca", 0.3028, 0.8091, 0.6773], ["Ca", 0.5761, 0.2108, 0.7522], ["O", 0.8322, 0.331, 0.7701], ["O", 0.1288, 0.92, 0.9029], ["O", 0.0227, 0.3593, 0.9122], ["O", 0.4267, 0.1245, 0.9018], ["Lu", 0.8578, 0.4864, 0.6748], ["O", 0.1414, 0.8261, 0.9637], ["Lu", 0.4412, 0.3284, 0.8044], ["O", 0.1797, 0.3531, 0.9632], ["Lu", 0.7527, 0.5086, 0.8711], ["Lu", 0.4246, 0.4801, 0.8741], ["Lu", 0.2325, 0.0977, 0.8735], ["O", 0.7571, 0.3092, 0.8854], ["O", 0.3286, 0.2525, 0.7607], ["O", 0.9496, 0.5299, 0.842], ["O", 0.8792, 0.737, 0.8586]]}, "definitions": "The barrier for holes is the channel's valence edge less the insulator's, and that for electrons is the insulator's conduction edge less the channel's. By our own rule, the glass's valence edge passes over one filled level for every 20 anions, which in oxides usually puts it 0.2 to 0.7 eV under the highest, and with nitrogen can put it further. Its conduction edge passes over up to as many empty levels that are spread over fewer than ten atoms.", "run_times": ["r²SCAN and HSE06 on the channel's crystal (8 atoms): 8 s on 16 vCPUs (Intel Xeon).", "melt, quench and vibrations of the glass with PET-MAD, 6 runs (98 atoms): 849 to 3,425 s each on 4 vCPUs (AMD EPYC, Intel Xeon).", "r²SCAN relaxation of the glass in the DFT code, 6 runs (98 atoms): 200 to 2,115 s each on 16 vCPUs (AMD EPYC, Intel Xeon).", "levels of the glass in the DFT code, once with HSE06 and twice with dielectric-dependent PBE0, 6 runs (98 atoms): 679 to 1,018 s each on 16 vCPUs (AMD EPYC, Intel Xeon).", "melt and quench of the insulator on the channel with PET-MAD, 10 runs (273 atoms): 646 to 12,651 s each on 16 vCPUs (AMD EPYC, Intel Xeon).", "r²SCAN relaxation of the stack in the DFT code, 10 runs (369 atoms): 258 to 908 s each on 16 vCPUs (AMD EPYC, Intel Xeon)."]}